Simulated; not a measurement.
{"formula": "Ti4CoSn", "space_group": "P4/mcc", "property": "altermagnetism and spin splitting", "method": {"name": "r²SCAN", "program": "The DFT code and BoltzTraP2 26.3.1", "known_error": "Its classing of a given order agreed with a second analysis for all 137 antiferromagnets in our tests, and r²SCAN overstated the largest splitting by 40% in the one metal that we set against photoemission (Yang et al., arXiv:2405.12575)."}, "notes": ["In the calculated order, spins are parallel out to 2.79 Å, and opposed in all of the Ti–Ti pairs at 3.02 Å and in half at 3.13 Å. The real crystal's pattern can be another.", "The remaining notes are on the crystal's structure and ground state.", "r²SCAN puts the magnetic metals Cr, Fe and Co too low in energy beside many of their compounds, so one that has been made can seem unstable, most of all where that element is among its competing phases."], "caution": "Some of these results are doubtful; see the notes after them.", "structure": {"cell": {"a": 6.202, "c": 5.34}, "sites": [["Ti", "8m", 0.1325, 0.3178, 0], ["Co", "2a", 0, 0, 0.25], ["Sn", "2c", 0.5, 0.5, 0.25]], "relaxed_in": "r²SCAN", "starting_structure": "a guess, made by putting other elements into a structure that a learned potential had relaxed, and scaling its cell"}, "values": {"is_altermagnet": true, "largest_spin_moment_within_a_sphere_μB": 0.38, "wave_type": "d", "mean_splitting_in_the_top_1_eV_of_filled_states_eV": 0.047, "mean_splitting_in_the_bottom_1_eV_of_empty_states_eV": 0.041, "largest_splitting_in_those_filled_states_eV": 0.33, "largest_spin_polarisation_of_a_current_percent": null, "is_clearly_below_other_sorts_of_order": false, "best_other_order_less_best_altermagnet_meV_per_magnetic_atom": 0.2}, "ground_state": {"method": "r²SCAN", "program": "dft", "energy_above_hull_meV_per_atom": 215, "magnetic_order": "antiferromagnetic", "kind_of_order_is_decided_in_this_method": false}, "notes_on_the_results": {"notes": ["It is an altermagnet, of d-wave type. No translation or inversion takes one spin's atoms to the other's, but a fourfold rotation does. So the two spins' bands are split, with a sign that changes across two surfaces through Γ. Of the orders that were searched, the best that isn't an altermagnet lies within 4 meV per Ti of it, which is too close to rank. That compares the best order of each sort on the structure and k-points of the search's rougher runs, and so leaves out what each gains by relaxing. An order that alternates from cell to cell is no altermagnet. For each of the 5 distinct ways to double the cell, the one that is most like this order was also run, with no atom moved from this order's own relaxed structure. The lowest of those, which alternates across the (001) planes, lies within 4 meV per Ti of it, which is too close to rank. The energy that is given for the best other order counts the lowest of the doubled cells too.", "The splittings leave out spin–orbit coupling, and are between each band and the same band of the other spin at its k-point. A mean splitting is over a mesh of 1,009 k-points that is skewed to keep off the planes where symmetry allows no splitting. The largest splitting found in the top 1 eV of the filled states is 0.33 eV, between −0.66 and −0.33 eV from the Fermi level, at a point near k = (0.31, 0.3, 0.4). Bands are paired in order of energy, which understates a splitting where they cross. By BoltzTraP2, at 300 K and with one relaxation time for both spins, a current is polarised by 4% at most, which is less than the k-mesh resolves. Here k is in the reciprocal axes of the conventional cell.", "The remaining notes are on the crystal's structure and ground state.", "The magnetic order is undecided, since the lowest states are too close to rank with confidence. DFT often gives a metal weak moments that the real one lacks, so this one's may not be real."]}, "run_times": {"this_property": ["r²SCAN single point with band energies (12 atoms, 432 k-points, bands at 504 k-points, spin-polarised): 36 s on 16 vCPUs (AMD EPYC).", "BoltzTraP2, band interpolation and Boltzmann transport for one spin (12 atoms, 10 bands, 175 irreducible k-points): 2 s on 16 vCPUs (AMD EPYC).", "r²SCAN single point, 6 runs (spin-polarised): from 17 s (12 atoms, 256 k-points) to 3.7 min (24 atoms, 128 k-points) on 16 vCPUs (Intel Xeon), summing to 9.4 min.", "Together these used 2.7 vCPU-hours."]}}